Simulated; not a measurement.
{"material": "amorphous Si₆₆H₃₄ at 1.916 g/cm³", "family": "covalent amorphous films", "design": {"base": "Si", "second": "H", "second_percent": 34, "third": null, "third_percent": 0, "fourth": null, "fourth_percent": 0, "packing": 89}, "nominal_atomic_percent": {"H": 34.0, "Si": 66.0}, "method": "Learned potentials (NEPs) cooled 6 melts of about 130 atoms (starting temperature 2000 to 2300 K) at 4.4 to 76 K/ps, at the design's density. Of several coolings of each, the amorphous one of lowest energy was annealed by the learned potential PET-MAD. The amorphous ones were 6 from NEP89. r²SCAN+rVV10 then relaxed each glass's atoms at 0 K. Springs hindered gas molecules from forming while it was hot, and where there is Si they also hinder any O from bonding to C or H. The density is an input. So fast a quench leaves far more dangling bonds than a real film has, and the composition may really crystallise or unmix. VASP then calculated the cells in r²SCAN+rVV10 at one k-point, without spin. A cell counts as relaxed if no force is over 0.15 eV/Å. A learned potential proposes how the ions follow a strain or a field, and directions in which it slides are pinned. That can leave one cell's modulus a fifth too high. The moduli are Voigt's averages, an upper bound. Neighbours are counted within 0.4 Å of the sum of their covalent radii but not across four-membered rings, and their means are over the atoms other than hydrogen. The mean bond length averages each kind of bond's median, and leaves out bonds to hydrogen. The formation energy is from the elements' crystals and molecules, whose runs had their own cutoff and k-meshes, with no correction. The electrons' responses are plain r²SCAN's. The spectrum is of independent electrons on a finer mesh, with the empty bands raised by HSE06's shift. The index is at 633 nm, from ε∞ in a finite field, with that spectrum's dispersion. A defect's absorption can pull a cell's index below √ε∞.", "check_against_measurements": {"summary": "Against measurements on deposited films, at their measured densities, this method's mean error, and its root-mean-square error in a change, were: Young's modulus 15% high and 31% (9 cases, and 4 with no value); index 31% high and 76% (10 cases, and 7 with no value); dielectric constant κ 4% low and 23% (13 cases, and 1 with no value). Over amorphous materials of all sorts, they were 1% high and 2% for 50 bond lengths, and 1% high and 13% for 53 coordination numbers. The index did no better than predicting no change. No formation energy or thermal conductivity was compared.", "properties": {"Young's modulus": {"bar": "missed, with an error in a change of 31%, against a bar of 22% and 143% for predicting no change", "least_change_taken_as_resolved": "37%"}, "dielectric constant κ": {"bar": "missed, with an error in a change of 23%, against a bar of 15% and 40% for predicting no change", "least_change_taken_as_resolved": "27%"}, "mean bond length": {"bar": "missed, with an error in a change of 2.7% among films, against a bar of 2% and 22% for predicting no change", "least_change_taken_as_resolved": "4%"}, "mean coordination number": {"bar": "missed, with an error in a change of 13% (15% among films), against a bar of 10% and 69% for predicting no change", "least_change_taken_as_resolved": "17%"}}, "failed": {"refractive index": "an error in a change of 76%, against a bar of 3.5% and 18% for predicting no change"}}, "caution": "Some of these results are doubtful; see the notes after them.", "density_g_per_cm3": {"mean": 1.916, "standard_error": 0.0, "cells": 6}, "youngs_modulus_gpa": {"mean": 61.977, "standard_error": 1.046, "cells": 6}, "mean_coordination": {"mean": 3.988, "standard_error": 0.006, "cells": 6}, "mean_bond_length_angstrom": {"mean": 2.346, "standard_error": 0.001, "cells": 6}, "formation_energy_ev_per_atom": {"mean": 0.201, "standard_error": 0.004, "cells": 6}, "pressure_gpa": {"mean": 1.005, "standard_error": 0.137, "cells": 6}, "reuss_lower_bound_on_youngs_modulus_gpa": 56.522, "neighbours": {"H": {"Si": {"number": 1.015, "median_distance_angstrom": 1.493}}, "Si": {"H": {"number": 0.522, "median_distance_angstrom": 1.493}, "Si": {"number": 3.466, "median_distance_angstrom": 2.346}}}, "notes_on_the_results": {"remarks": ["Cell 1 gave no response to a field. Its gap in r²SCAN is under 0.25 eV, which is too narrow for a finite field.", "Cell 2 gave no response to a field. Its gap in r²SCAN is under 0.25 eV, which is too narrow for a finite field.", "Cell 3 gave no response to a field. Its gap in r²SCAN is under 0.25 eV, which is too narrow for a finite field.", "Cell 4's response to a field is kept, but is doubtful. Its gap in r²SCAN is under 0.25 eV on the spectrum's finer mesh, and defect levels often inflate such a cell's ε∞, which here is 9.9.", "HSE06's highest filled and lowest empty levels at Γ, which may be a defect's, lie 0.08, 0.16, 0.25, 0.56 eV apart in the cells. It puts the six levels on each side of the gap 0.38 eV further apart, on average, than r²SCAN does."]}, "run_times": ["melt and quenches on learned NEPs in LAMMPS, and an anneal on PET-MAD-S 1.6, 6 runs (129 to 130 atoms): 7,398 to 7,443 s each on 4 vCPUs (AMD EPYC).", "r²SCAN+rVV10 relaxation in VASP, 6 runs (129 to 130 atoms): 359 to 865 s each on 16 vCPUs (AMD EPYC).", "r²SCAN response to a field in VASP, with no result, 3 runs: 74 to 80 s each on 16 vCPUs (AMD EPYC).", "r²SCAN+rVV10 elastic constants in VASP, 6 runs (129 to 130 atoms): 526 to 1,312 s each on 16 vCPUs (AMD EPYC, Intel Xeon).", "HSE06 levels in VASP, 4 runs (129 to 130 atoms): 65 to 502 s each on 16 vCPUs (AMD EPYC, Intel Xeon).", "r²SCAN optical spectrum in VASP, 4 runs (129 to 130 atoms): 290 to 882 s each on 16 vCPUs (AMD EPYC).", "r²SCAN response to a field in VASP (130 atoms): 1,508 s on 16 vCPUs (AMD EPYC).", "r²SCAN+rVV10 force constants in VASP (130 atoms): 633 s on 16 vCPUs (AMD EPYC)."]}